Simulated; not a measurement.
{"formula": "InAlO3", "space_group": "R-3", "property": "elastic stiffness", "method": {"name": "r²SCAN, from the stresses under strains of about 1% with the atoms relaxed, at 0 K", "program": "dft", "known_error": "In our tests of r²SCAN on semiconductors and insulators without moments, the bulk modulus was typically 6% from the measured one (167 crystals), and the shear modulus 4%, mostly too high (57)."}, "notes": ["The constants are the independent ones, in Voigt's notation, with x along a and y in the plane of a and b.", "The first three moduli are a polycrystal's, as Hill's means of Reuss's and Voigt's bounds, and they give the sound speeds and the Debye temperature. The hydrostatic bulk modulus is a single crystal's, in the limit of zero pressure. The minimum conductivity is Cahill's estimate of what vibrations alone would carry in the same solid fully disordered, at high temperature, and isn't the crystal's.", "An elastically stable crystal can still have unstable vibrations.", "The remaining notes are on the crystal's structure and ground state.", "The gap in r²SCAN is typically 20 to 30% too narrow, by our tests."], "caution": "The crystal's structure or ground state is in some doubt; see the notes after the results.", "values": {"bulk_modulus_GPa": 210, "shear_modulus_GPa": 97.6, "young_modulus_GPa": 254, "poisson_ratio": 0.3, "elastically_stable": true, "elastic_constants_GPa": {"C11": 374, "C12": 160, "C13": 121, "C33": 343, "C44": 87.8, "C14": 15.2, "C15": 25.2}, "density_g_per_cm3": 6.0, "hydrostatic_bulk_modulus_GPa": 209, "bulk_modulus_bounds_GPa": [209, 211], "shear_modulus_bounds_GPa": [92.8, 102], "universal_anisotropy_index": 0.53, "bulk_over_shear_modulus": 2.15, "young_moduli_along_x_y_z_GPa": [271, 271, 288], "linear_compressibilities_along_x_y_z_per_TPa": [1.44, 1.44, 1.9], "longitudinal_sound_speed_km_per_s": 7.53, "transverse_sound_speed_km_per_s": 4.03, "mean_sound_speed_km_per_s": 4.5, "debye_temperature_K": 612, "minimum_lattice_thermal_conductivity_W_per_m_K": 1.8}, "structure": {"cell": {"a": 5.095, "c": 14.016}, "sites": [["In", "6c", 0, 0, 0.1362], ["Al", "6c", 0, 0, 0.3457], ["O", "18f", 0.0175, 0.3839, 0.9243]], "relaxed_in": "r²SCAN", "starting_structure": "a calculated one from the Open Quantum Materials Database"}, "ground_state": {"method": "r²SCAN", "program": "dft", "energy_above_hull_meV_per_atom": 60, "magnetic_order": "none"}, "notes_on_the_results": {"notes": ["The remaining notes are on the crystal's structure and ground state.", "Another structure of this formula, one from the Materials Project in space group P6_3/mmc, lies 28 meV per atom below the crystal."]}, "run_times": {"this_property": ["r²SCAN relaxation in a fixed cell for the elastic constants, 4 runs (10 atoms, 200 k-points, 4 steps): 12 to 15 s each on 16 vCPUs (AMD EPYC), summing to 55 s."]}}